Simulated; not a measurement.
{"formula": "Na2Sc2ZrS6", "space_group": "C2/m", "property": "refractive index and optical absorption", "method": {"name": "r²SCAN by independent particles, moved to HSE06's gap, without excitons, local fields, phonons or spin–orbit coupling", "program": "dft", "known_error": "In our tests on 54 crystals with direct gaps over 1.2 eV, it missed the refractive index measured below the gap by 3% on average, while Abbe numbers were about a quarter too high, and absorption near the edge was often only half the measured."}, "notes": ["The onsets share the error of HSE06's gap. In our tests on 150 semiconductors to which it gave 1 to 4 eV, HSE06 missed the measured gap by 0.3 eV on average, and was up to about 1 eV too narrow in ionic ones.", "Coordinates of k are in the reciprocal axes of the conventional cell.", "The remaining notes are on the crystal's structure and ground state.", "The gap in r²SCAN is typically 20 to 30% too narrow, by our tests."], "caution": "Some of these results are doubtful; see the notes after them.", "values": {"refractive_index_at_long_wavelengths": 2.42, "electronic_permittivity": 5.84, "refractive_index_at_589_nm": 2.61, "refractive_index_at_589_nm_by_polarisation": {"perpendicular to the ab plane": 2.38, "along a": 2.72, "along b": 2.73}, "birefringence_at_long_wavelengths": 0.25, "birefringence_at_589_nm": 0.351, "abbe_number": null, "onset_of_direct_absorption_at_1_per_μm_eV": 3.15, "onset_above_band_gap_eV": 0.75, "onset_of_direct_absorption_at_10_per_μm_eV": 3.22, "direct_absorption_at_589_nm_per_μm": 0, "efficiency_of_an_ideal_solar_cell_0.5_μm_thick_by_direct_absorption_percent": 2.3}, "structure": {"cell": {"a": 6.465, "b": 11.169, "c": 7.019, "beta": 107.92}, "sites": [["Na", "4g", 0, 0.1677, 0], ["Sc", "4h", 0, 0.3335, 0.5], ["Zr", "2c", 0, 0, 0.5], ["S", "4i", 0.2586, 0, 0.2858], ["S", "8j", 0.2366, 0.1662, 0.7144]], "relaxed_in": "r²SCAN", "starting_structure": "a calculated one from the Alexandria database"}, "ground_state": {"method": "r²SCAN", "program": "dft", "energy_above_hull_meV_per_atom": 0, "magnetic_order": "none"}, "notes_on_the_results": {"notes": ["Every transition is moved up by 0.64 eV, which makes the least direct gap 2.97 eV, as in HSE06. The band gap in HSE06 is 2.40 eV, and without phonons nothing is absorbed between the two.", "The transition across r²SCAN's least direct gap, at a point near k = (0, 0.87, 0), is forbidden or nearly so: its Kane energy 2|p|²/m is under 0.01 eV. The first transition at that point whose mean Kane energy is 1 eV or more lies 0.75 eV higher.", "Some polarisation reaches 1 per μm at 3.15 eV, and at 3.27 eV all of them do, a spread of 0.13 eV. The first polarisation lies at 7° from a and the last perpendicular to the ab plane, 84° apart.", "Up to 10 eV, the mean ε₂, smoothed by 0.1 eV, has peaks of 11 at 3.7 eV and 9.1 at 5.9 eV.", "The mean index rises by 0.1934 from 656 to 486 nm, for an Abbe number of 8.3, which doesn't count, since with phonons the crystal would absorb some of that light across its indirect gap.", "Sunlight (AM1.5G) offers 7.5 mA/cm² above the band gap of 2.40 eV, of which a film 500 nm thick on a mirror, with no reflection at its front, absorbs 1.2 by direct transitions. With only the radiative loss of a perfect absorber with that gap, a film's efficiency would be 2.3%. With so indirect a gap a real film also absorbs with a phonon's help, as silicon does, and could be far more efficient."]}, "run_times": {"this_property": ["HSE06 single point with band energies (11 atoms, 36 k-points, bands at 5 k-points): 9 s on 16 vCPUs (AMD EPYC).", "r²SCAN single point with independent-particle optics (11 atoms, 84 k-points, 105 bands, k·p interpolation between the k-points): 41 s on 4 vCPUs (AMD EPYC).", "r²SCAN single point with independent-particle optics (11 atoms, 84 k-points, 1 k-point for the optics, 34 empty bands): 13 s on 4 vCPUs (AMD EPYC).", "Together these used 6.0 vCPU-minutes."]}}